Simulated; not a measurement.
{"formula": "Zr6InGa", "space_group": "P4/mmm", "property": "electric field gradients and quadrupole couplings", "method": {"name": "r²SCAN", "program": "dft", "known_error": "In our tests on 74 crystals, 83 quadrupole couplings of various elements lay typically 10% from the measured ones, and within 25% four times in five, though small ones can be far off."}, "notes": ["The gradients are for atoms at rest. Vzz is the tensor's principal value of largest size. A coupling is the size of eQVzz/h, for the isotope's tabulated quadrupole moment Q (Stone, IAEA, INDC(NDS)-0833, 2021). A site's number counts its element's sites in the structure's order.", "Spin–orbit coupling is left out, which can move the gradients at and beside In. In our tests it moved some heavy elements' by next to nothing, and Bi's in Bi₂Se₃ by over half."], "caution": "Some of these results are doubtful; see the notes after them.", "values": {"sites": {"Zr1": {"Vzz_1e21_V_per_m2": -2.67, "asymmetry": 0.0, "isotope": "91Zr", "quadrupole_coupling_size_MHz": 11.3, "highest_NQR_line_MHz": 3.4}, "Zr2": {"Vzz_1e21_V_per_m2": null}, "Zr3": {"Vzz_1e21_V_per_m2": -1.29, "asymmetry": 0.03, "isotope": "91Zr", "quadrupole_coupling_size_MHz": 5.47, "highest_NQR_line_MHz": 1.64}, "In": {"Vzz_1e21_V_per_m2": 0.59, "asymmetry": 0.0, "isotope": "115In", "quadrupole_coupling_size_MHz": 10.9, "highest_NQR_line_MHz": 1.82}, "Ga": {"Vzz_1e21_V_per_m2": -0.48, "asymmetry": 0.0, "Vzz_axis": "along c", "isotope": "69Ga", "quadrupole_coupling_size_MHz": 1.99, "highest_NQR_line_MHz": 0.996}}}, "structure": {"cell": {"a": 4.407, "c": 8.808}, "sites": [["Zr", "1a", 0, 0, 0], ["Zr", "1b", 0, 0, 0.5], ["Zr", "4i", 0, 0.5, 0.258], ["In", "1c", 0.5, 0.5, 0], ["Ga", "1d", 0.5, 0.5, 0.5]], "relaxed_in": "r²SCAN", "starting_structure": "a calculated one from the Alexandria database"}, "ground_state": {"method": "r²SCAN", "program": "dft", "energy_above_hull_meV_per_atom": 25, "magnetic_order": "none"}, "notes_on_the_results": {"notes": ["In 10²¹ V/m², Vzz comes out as +0.25 (asymmetry 0.00) at Zr2. That isn't given as a value, since it changes much with the k-points.", "By Löwdin's projections, Ga's p orbital along the axis of Vzz holds 0.89 electrons, and the two across it 0.89 each on average. These counts move charge from anions to cations, so they compare only between sites with like neighbours, and to about 0.03 electron. In our tests an imbalance of under 0.2 electron followed the gradient poorly.", "At Zr1, Zr3 and In, a coarser mesh of k-points may change the gradient by up to a quarter, or by 0.04 × 10²¹ V/m² where it is small."]}, "run_times": {"this_property": ["r²SCAN single point with electric field gradients (8 atoms, 2,366 k-points): 14 s on 16 vCPUs (AMD EPYC).", "r²SCAN single point with electric field gradients (8 atoms, 1,000 k-points): 16 s on 4 vCPUs (AMD EPYC).", "r²SCAN single point (8 atoms, 512 k-points): 21 s on 4 vCPUs (AMD EPYC).", "Together these used 6.2 vCPU-minutes."]}}